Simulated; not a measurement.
{"fragment": "SiBr2Cl", "formula": "SiBr2Cl", "face": "Mo₃Si(110)", "about": "Part of a network of reactions for the thermal atomic layer deposition of Mo3Si on itself. The slab was cut from the crystal at rev-vdW-DF2's lattice (a = 4.891 Å), and is 6.7 Å thick, with its lowest 44% of atoms held and Si outermost. In rev-vdW-DF2 it had the lowest surface energy of 15 endings of 5 low-index faces that aren't polar, each in its smallest cell, at chemical potentials midway between those of the film's equilibria with its two neighbouring solids. In rev-vdW-DF2's tests of this slab with Cl, CO and an adatom, a finer k-mesh than the energies' moved an energy of adsorption by up to 0.008 eV (0.5%), a wider cell (where the site was the same) by 0.005 eV (0.3%), and more held layers by 0.05 eV (3.1%), where the percentages are of those energies' mean size.", "method": "Plane-wave PAW DFT. rev-vdW-DF2 made the structures and vibrations, from starts that learned potentials proposed, and r²SCAN+rVV10, optB88-vdW and RPBE are single points on those structures. optB88-vdW is close kin to rev-vdW-DF2, so their agreement shows little, and RPBE has no dispersion, so it binds large fragments too weakly. A star marks what is adsorbed. Each fragment is alone in its cell on a clean face, where a film that grows is crowded and rough. Energies are electronic, with no zero-point energy unless they say so. The slab is Mo48Si24, with its lowest 32 atoms held, in a cell of 1.35 nm² by 22.5 Å, with a dipole correction. Its k-mesh is 2×2 shifted for structures and 3×3 shifted for energies, which are extrapolated from a Gaussian smearing of 0.2 eV. Each energy had a search for lower electronic states. rev-vdW-DF2's also tested for a magnet, and the other methods have spin only where it found one. Free molecules and solids were relaxed in rev-vdW-DF2 too, in cells and meshes of their own, and each method has one cutoff for them and the slab. Atoms count as bonded within 1.22 times the sum of their covalent radii plus 0.1 Å, and hollows of different stacking aren't told apart. Wavenumbers are with the slab held still, so by the reduced mass the stretch of a bond to one of its atoms is too low, by up to about half where that atom is much the lighter.", "search": "The learned potential PET-MAD relaxed 112 starts, which were made by docking it at random sites. It then tried 64 changes to the lowest. Another learned potential relaxed 144 more starts. DFT relaxed 5 of the proposed structures.", "known_errors": ["Against 9 binding energies of H, O and small molecules on Ru, Rh and Ir, derived from measurements, the mean absolute error was 0.33 eV (29% of the mean size) in rev-vdW-DF2, 0.49 (43%) in r²SCAN+rVV10, 0.33 (29%) in optB88-vdW and 0.29 (25%) in RPBE. In rev-vdW-DF2, all of them were too strong. RPBE's error is mostly that of NH₃ and two alkanes, which it binds too weakly or not at all. In rev-vdW-DF2, 7 differences between them of over 0.2 eV (0.61 on average) were 25% off, and 100% had the right sign. So rev-vdW-DF2 missed our pass mark (0.2 eV and 25%, with differences under 50% off and 85% right in sign). Trends between faces are barely tested. No measured case had a halogen, a precursor or a large ligand, or was on Mo or a compound.", "A random 75 early fragments were searched again, about three times as hard and from another seed. In rev-vdW-DF2 that found a state over 0.1 eV lower (3% of a mean formation energy) in 6 of them, by at most 0.8 eV. The larger ones among them had had about 50 to 65 starts on PET-MAD, where later ones have 112."], "first_starts_that_became_something_else_on_PET-MAD": {"SiBrCl* + Br*": 21, "SiBr2* + Cl*": 2, "SiBr* + Br* + Cl*": 2}, "formation_energy_eV": {"reaction": "HCl(g) + SiH4(g) + 2 HBr(g) → SiBr2Cl* + 3.5 H2(g)", "rev-vdW-DF2": -3.98, "r²SCAN+rVV10": -3.98, "optB88-vdW": -4.05, "RPBE": -2.68, "range": "1.37 eV, 37% of their mean size (0.07 eV without RPBE)", "signs": "agree"}, "in_rev-vdW-DF2": {"bonded": "Si to 1 Mo and 1 Si; Br to 1 Mo (×2)", "bonds_to_the_slab_Å": {"Si2–Mo(s)": [2.45], "Si2–Si(s)": [2.89], "Br3–Mo(s)": [2.88], "Br4–Mo(s)": [2.88]}, "own_bonds_Å": {"Cl1–Si2": 2.08, "Si2–Br3": 2.44, "Si2–Br4": 2.44}, "bader_charge_e": -0.45, "bader_charges_e": {"Cl1": -0.72, "Si2": 1.36, "Br3": -0.54, "Br4": -0.54}, "work_function_eV": {"clean": 4.7, "with_it": 4.97}, "d_band_centre_of_the_bonded_atoms_when_clean_eV": -0.28, "largest_move_of_a_slab_atom_Å": 0.14, "wavenumbers_cm-1": "42 49 49 72 96 103 119 126 178 259 308 508", "poses_and_their_eV_above_it_on_the_structures_mesh": [["Si to 1 Mo and 1 Si; Br to 1 Mo (×2)", 0.0], ["Si to 1 Mo; Br to 1 Mo", 0.09], ["Cl to 1 Mo; Si to 1 Mo and 1 Si; Br to 1 Mo", 0.15]], "structure_Å": "Cl1 0.00 0.00 3.59; Si2 0.69 0.97 1.88; Br3 3.08 1.03 2.35; Br4 -0.05 3.24 2.35; Mo(s) 0.34 0.48 -0.49; Si(s) 1.88 2.66 -0.14; Mo(s) 3.47 0.69 -0.47; Mo(s) -0.50 3.50 -0.47"}, "run_times": ["a search for a fragment's poses with the learned potential PET-MAD (76 atoms): 447 s on 16 vCPUs (AMD EPYC).", "relaxations with a learned potential, and not DFT (76 atoms): 11 s on one shared H100.", "rev-vdW-DF2 relaxation of a slab, 6 runs (72 to 76 atoms): 31 to 237 s each on 16 vCPUs (AMD EPYC, Intel Xeon).", "rev-vdW-DF2 single point on a slab, with a search for lower electronic states, 4 runs (72 to 76 atoms): 19 to 376 s each on 16 vCPUs (AMD EPYC).", "r²SCAN+rVV10 single point on a slab, with a search for lower electronic states, 2 runs (72 to 76 atoms): 95 to 148 s each on 16 vCPUs (AMD EPYC).", "optB88-vdW single point on a slab, with a search for lower electronic states, 2 runs (72 to 76 atoms): 30 to 79 s each on 16 vCPUs (AMD EPYC).", "RPBE single point on a slab, with a search for lower electronic states, 2 runs (72 to 76 atoms): 39 to 51 s each on 16 vCPUs (AMD EPYC).", "rev-vdW-DF2 force constants of an adsorbate by finite differences in the DFT code (76 atoms): 545 s on 16 vCPUs (AMD EPYC)."]}